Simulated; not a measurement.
{"formula": "Ca2HfMoO6", "space_group": "P2_1/c", "property": "magnetic ground state among collinear orders", "method": {"name": "r²SCAN+U (U = 2.7 eV on Mo)", "program": "dft", "known_error": "On oxides and halides with a U in our tests, it told rightly whether a magnet has a net moment or is an antiferromagnet in 158 of 184, missed measured ordered moments by 0.3 μB on average, and gave an order to 10 of 11 that really have none. Its competing phases and elements may have used one too. Put on one zero, their energies agreed within 0.13 meV per atom in nine of ten, but about one magnetic run in fifty ended in another state."}, "notes": ["The moments are spins alone, and a site's is that within a sphere whose radius is about 0.4 of its atom's shortest bond. That holds only a third to three quarters of a 4d or 5d ion's spin.", "A label such as O2 counts that element's sites, in the structure's order.", "The values with spin–orbit coupling rest on a further run, with no atom moved and the spins started along c. All the others leave it out.", "The gap in r²SCAN+U may be too narrow, but a U on Mo or W can also open a gap in a crystal that is really a metal."], "caution": "Some of these results are doubtful; see the notes after them.", "structure": {"cell": {"a": 5.532, "b": 5.695, "c": 9.623, "beta": 125.35}, "sites": [["Ca", "4e", 0.2651, 0.0512, 0.7493], ["Hf", "2a", 0, 0, 0], ["Mo", "2d", 0.5, 0, 0.5], ["O", "4e", 0.1538, 0.0337, 0.2541], ["O", "4e", 0.2551, 0.7063, 0.0563], ["O", "4e", 0.3553, 0.2087, 0.0521]], "relaxed_in": "r²SCAN+U (U = 2.7 eV on Mo)", "starting_structure": "a calculated one from the Alexandria database"}, "values": {"magnetic_order": "antiferromagnetic", "kind_of_order_is_decided_in_this_method": true, "net_moment_μB_per_formula_unit": 0.0, "site_moments_μB": {"Mo": [1.1, -1.1], "O2": [0.04, -0.04]}, "with_spin_orbit": {"sizes_of_spin_moments_μB": {"Mo": 1.1}}, "without_it_on_the_same_k_points": {"sizes_of_spin_moments_μB": {"Mo": 1.1}}, "list_of_orders": [{"order": "the ground state's order (spins opposed in none of the Mo–Mo pairs at 5.53 Å, half at 5.57 Å and all at 5.70 Å)", "energy_meV_per_magnetic_atom": -2.5}, {"order": "spins opposed in all of the Mo–Mo pairs at 5.53 Å, half at 5.57 Å and all at 5.70 Å", "energy_meV_per_magnetic_atom": -2.3}, {"order": "spins opposed in all of the Mo–Mo pairs at 5.53 Å, all at 5.57 Å and none at 5.70 Å", "energy_meV_per_magnetic_atom": -0.8}, {"order": "parallel spins", "energy_meV_per_magnetic_atom": 0}]}, "ground_state": {"method": "r²SCAN+U", "program": "dft", "energy_above_hull_meV_per_atom": 10}, "notes_on_the_results": {"notes": ["By their coarse meshes of k-points, the list's energies can be several meV off.", "Spins are parallel out to 5.53 Å, and opposed in half of the Mo–Mo pairs at 5.57 Å and in half at 5.59 Å. The spins form (010) layers 2.8 Å apart, two up and two down.", "This is the lowest state found from nine collinear starts. The list's distances and energies, per Mo, are from rougher runs with fewer k-points, on the structure relaxed from parallel spins. With the full k-points, and relaxed only where that promised a gain, this state lies 2.4 meV per Mo below parallel spins. Relaxing this order promised next to no gain, so its structure is the one to which the parallel start relaxed. The list leaves out further states, from +0.1 up.", "The electrons with a U may settle in several states, and this is the lowest that a search found in this cell."]}}